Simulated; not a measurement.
{"formula": "BaScSb", "space_group": "P4/nmm", "property": "orbital make-up of the electronic states", "method": {"name": "r²SCAN+rVV10, with Löwdin's projections of the states", "program": "our DFT code", "known_error": "In our tests on 61 crystals, our DFT code and VASP agreed within 0.05 eV on a centre and 1 point on a share nine times in ten, but another choice of orbitals often changes a share by 10 to 60% of itself, and typically moves a centre by 0.1 eV, or by 0.3 for an early metal's d and 0.7 for a metal's p."}, "notes": ["Our DFT code projects the states on free atoms' orbitals, made orthogonal by Löwdin's method, and our own script averages over energy, so counts and shares are approximate.", "A shell's centre is the mean energy of the middle 80% of its filled states, over all its element's atoms, and its marks are the means around their 10% and 90% points. Its count includes its share of the bonds, so a formally empty shell has one too.", "Energies are from the Fermi level, and states are counted down to −17 eV. A shell may have gaps between its marks, so its centre is a mean and needn't be a level. Weight in a distant band can pull a mark far out, and the centre too.", "Densities of states are of both spins, and are converged to about 5%, except beside narrow peaks and in dips. Those at the Fermi level are averaged over about 0.1 eV, so beside a steep edge they take in its tail.", "The rest of the states lies in shells that aren't named, such as most elements' outer s, or in no orbital, as between the atoms. Most metals' empty p shells aren't projected on, so their neighbours' counts and shares take in part of that weight.", "The empty d shell of Ba is projected on for the shares, and not for the counts.", "The d shells of Ba and Sc are wide enough to take in part of the neighbours' states, so their weight in the filled states and at the Fermi level can be too high.", "These states are calculated without spin–orbit coupling, which would split Ba 5p and Sb 5p.", "The remaining notes are on the crystal's structure and ground state.", "r²SCAN+rVV10 can give a metal moments that are too large, or that the real one lacks, and can choose the wrong order."], "structure": {"origin_choice": 2, "cell": {"a": 4.707, "c": 8.842}, "sites": [["Ba", "2c", 0.25, 0.25, 0.3537], ["Sc", "2a", 0.75, 0.25, 0], ["Sb", "2c", 0.25, 0.25, 0.782]], "relaxed_in": "r²SCAN+rVV10", "starting_structure": "a calculated one from the Alexandria database"}, "values": {"filled_shells": {"Ba 5p": {"electrons_per_atom": 6.0, "centre_eV": -14.36, "lower_mark_eV": -14.7, "upper_mark_eV": -14.1}, "Sc 3d": {"electrons_per_atom": 1.9, "centre_eV": -1.61, "lower_mark_eV": -4.8, "upper_mark_eV": -0.4}, "Sb 5s": {"electrons_per_atom": 1.7, "centre_eV": -9.66, "lower_mark_eV": -10.0, "upper_mark_eV": -8.8}, "Sb 5p": {"electrons_per_atom": 4.5, "centre_eV": -2.9, "lower_mark_eV": -4.0, "upper_mark_eV": -2.2}}, "states_at_the_fermi_level_per_eV_per_atom": 0.57, "mean_states_per_eV_per_atom_in_ranges_from_the_fermi_level": {"−1.5 to 0 eV": 0.44, "−0.3 to 0 eV": 0.34, "0 to 0.3 eV": 1.03, "0 to 1.5 eV": 1.12}, "shares_at_the_fermi_level_percent": {"Ba 5d": 50, "Sc 3d": 35, "Sb 5p": 4, "the rest": 11}, "states_at_the_fermi_level_per_eV_per_atom_of_its_element": {"Ba 5d": 0.85, "Sc 3d": 0.6, "Sb 5s": 0.008, "Sb 5p": 0.066}}, "ground_state": {"method": "r²SCAN+rVV10", "program": "our DFT code", "energy_above_hull_meV_per_atom": 62, "magnetic_order": "ferromagnetic"}, "notes_on_the_results": {"notes": ["Within 1.5 eV of the Fermi level the density of states, per eV and atom and averaged over about 0.1 eV, is highest (1.35) at the upper end of that range. Unaveraged, it is under 0.002, as in a gap or a very light band, from about −1.80 to −1.50 eV."]}, "run_times": {"this_property": ["Our DFT code, r²SCAN+rVV10 single point with density of states, 2 runs (6 atoms, 256 k-points, 1,568-point k-mesh for the density of states, spin-polarised): 2.0 to 2.2 min each on 16 vCPUs.", "Of these, the runs added for the analysis of the shells (methods run: r²SCAN+rVV10) used 36 vCPU-minutes.", "Of these, the runs added for the analysis of the Fermi level (methods run: r²SCAN+rVV10) used 31 vCPU-minutes.", "A calculation may also rest on runs that weren't added for it."]}}